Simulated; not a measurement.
{"formula": "In2S3", "space_group": "P2_1/m", "property": "band gap", "method": {"name": "HSE06, without phonons or spin–orbit coupling, but for the values that name the coupling", "program": "dft", "known_error": "In our tests on 150 semiconductors to which it gave 1 to 4 eV, HSE06 missed the measured gap by 0.3 eV on average, and was up to about 1 eV too narrow in ionic ones."}, "notes": ["HSE06's band edges were sought on its k-mesh, at points where the ground state's bands lie at or near their edges, and where its own levels pointed to a narrower gap. So a place that symmetry doesn't fix is usually taken from those bands, and is only rough.", "Coordinates of k are in the reciprocal axes of the conventional cell."], "caution": "The crystal's structure or ground state is in some doubt; see the notes after the results.", "structure": {"cell": {"a": 6.588, "b": 3.945, "c": 11.343, "beta": 120.45}, "sites": [["In", "2e", 0.2231, 0.25, 0.121], ["In", "2e", 0.2068, 0.25, 0.4838], ["S", "2e", 0.4656, 0.25, 0.3665], ["S", "2e", 0.7715, 0.25, 0.013], ["S", "2e", 1.0566, 0.25, 0.6538]], "relaxed_in": "r²SCAN", "starting_structure": "a calculated one from the Open Quantum Materials Database"}, "values": {"band_gap_eV": 2.32, "gap_type": "indirect", "valence_top_at": "near k = (0.17, 0.17, −0.5)", "conduction_bottom_at": "Γ", "least_direct_gap_eV": 2.44, "least_direct_gap_at": "Γ", "band_gap_with_spin_orbit_eV": 2.32}, "measured": ["Measured on In2S3 (β, I41/amd): band gap 2.1 eV (indirect).", "Measured on In2S3 (I41/amd): band gap 2.12 eV (powder, optical characterisation).", "Measured on In2S3 (β, tetragonal, spinel type, I41/amd): smallest direct gap 2.03 eV.", "Measured on In2S3 (β, I41/amd): smallest direct gap 2.0 eV (300 K, optical)."], "ground_state": {"method": "r²SCAN", "program": "dft", "energy_above_hull_meV_per_atom": 35, "band_gap_eV": 1.83, "magnetic_order": "none"}, "notes_on_the_results": {"notes": ["Spin–orbit coupling doesn't change the gap in r²SCAN on this structure, and so is taken not to change HSE06's.", "The remaining notes are on the crystal's structure and ground state.", "The crystal's relaxation moved far from the starting structure.", "The crystal lies 35 meV per atom above another structure of this formula, a measured one (COD 4000813) in space group I4_1/amd."]}, "run_times": {"this_property": ["HSE06 single point with band energies, 2 runs (10 atoms, 36 k-points): 14 s (bands at 6 k-points) and 14 s (bands at 1 k-point) on 16 vCPUs (AMD EPYC).", "r²SCAN+SOC single point with band energies (10 atoms, 36 k-points, with a search for the band edges over many further k-points): 8 s on 16 vCPUs (AMD EPYC).", "Together these used 9.6 vCPU-minutes.", "Of these, the runs added for a study of the band edges with spin–orbit coupling (methods run: r²SCAN+SOC) used 2.1 vCPU-minutes.", "A calculation may also rest on runs that weren't added for it."]}}